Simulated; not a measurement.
{"formula": "Y4Rh9Ge5", "space_group": "R-3m", "property": "surface energy and work function", "of": {"face": "(0 0 0 1)", "terminations": ["Ge, with Y at 0.65 Å beneath it as cut", "Y, with 3 Rh at 1.32 Å beneath it as cut"]}, "method": {"name": "r²SCAN on a slab", "program": "dft", "known_error": "In our r²SCAN tests, work functions were 0.2 eV too low on average and up to 0.7 (37 faces of 16 crystals), and five elements' mean surface energies within 21% of measurement; compounds' are untested."}, "notes": ["The surface stress is rough: in our test on one face of a metal, it went from 0.8 to 1.9 N/m with the mesh and the thickness.", "The cut breaks 22.6 Y–Rh (3.07 Å), 11.3 Rh–Ge (2.54 Å), 11.3 Y–Ge (3.26 Å) and 11.3 Y–Y (3.45 Å) bonds per nm², for the two new faces together.", "The slab's two sides differ, so its energy and stress are their means, and any pair of numbers is in the order of the terminations.", "The slab is bare and stoichiometric. A learned potential (PET-OMat) chose its cut and starting positions, from which r²SCAN relaxed it, with its middle held. A reconstruction may have been missed, and no other thickness was tried."], "values": {"mean_surface_energy_J_per_m2": 1.74, "work_function_eV": [3.63, 2.52], "mean_tensile_surface_stress_averaged_over_directions_N_per_m": 2.5, "outer_atoms_move_out_from_slab_middle_A": [{"Ge": -0.15}, {"Y": -0.15}]}, "structure": {"cell": {"a": 5.537, "c": 34.576}, "sites": [["Y", "6c", 0, 0, 0.3522], ["Y", "6c", 0, 0, 0.4497], ["Rh", "9d", 0.5, 0, 0.5], ["Rh", "18h", 0.1655, 0.8345, 0.7236], ["Ge", "3a", 0, 0, 0], ["Ge", "6c", 0, 0, 0.1112], ["Ge", "6c", 0, 0, 0.222]], "relaxed_in": "r²SCAN", "starting_structure": "a calculated one from the Materials Cloud three-dimensional crystals database, as copied in the data set Massive Atomic Diversity", "slab": {"atoms": 18, "thickness_A": 11.5, "surface_cell": {"a": 5.54, "b": 5.54, "gamma": 120.0}}}, "ground_state": {"method": "r²SCAN", "program": "dft", "energy_above_hull_meV_per_atom": 13, "magnetic_order": "none"}, "notes_on_the_results": {"notes": ["Another cut of this face gives 1.71 J/m²."]}, "run_times": {"this_property": ["The learned potential PET-OMat, first guess at the structure, which DFT may not use (18 atoms): 8 s on 4 vCPUs (AMD EPYC).", "The learned potential PET-OMat, screening and relaxations of candidate slabs, 5 runs: from 74 s (at most 112 atoms, 1 face) to 7.8 min (at most 112 atoms, 13 faces) on 16 vCPUs (AMD EPYC), summing to 19 min.", "r²SCAN relaxation in a fixed cell, 7 runs (cell with vacuum): from 15 s (18 atoms, 49 k-points, 4 steps) to 15 min (108 atoms, 16 k-points, 10 steps) on 16 vCPUs (AMD EPYC), summing to 39 min.", "r²SCAN single point, 13 runs: from 13 s (18 atoms, 100 k-points, cell with vacuum) to 8.1 min (108 atoms, 25 k-points, cell with vacuum) on 16 vCPUs (AMD EPYC), summing to 39 min.", "Together these used 26 vCPU-hours.", "These runs were for 7 cuts of its faces together."]}}